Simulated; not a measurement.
{"formula": "RbFeMo2O8", "space_group": "P-3m1", "property": "the optical frequencies, with the atoms that move in each", "method": {"name": "lattice dynamics at Γ, starting from the crystal as relaxed in r²SCAN0", "program": "our DFT code", "as_run": ["Our DFT code calculated the vibrations at Γ from displacements in r²SCAN0, for the relaxed crystal, in its magnetic order and averaged over that order's domains. The force constants come from a coarser k-mesh than usual, on which soft polar vibrations come out too soft."], "in_general": "The harmonic frequencies at the zone centre of the primitive cell are calculated in the ground state's own method and magnetic order, for a metal or an insulator. They leave out the longitudinal shift, anharmonicity and the rest of the zone, so they can't show that a crystal is stable. Against 15 or more crystals' measurements, r²SCAN's and HSE06's highest frequency was typically 2 or 3% off, more if soft. Our DFT code gives the force constants, or VASP the forces on displaced atoms, from which our own scripts take them. The scripts impose the crystal's symmetry and the acoustic sum rule, and find the modes."}, "caution": "Some of these results are doubtful; see the notes after them.", "structure": {"cell": {"a": 5.666, "c": 7.462}, "sites": [["Rb", "1a", 0, 0, 0], ["Fe", "1b", 0, 0, 0.5], ["Mo", "2d", "1/3", "2/3", 0.269], ["O", "2d", "1/3", "2/3", 0.041], ["O", "6i", 0.1628, 0.8372, 0.3425]], "relaxed_in": "r²SCAN0", "starting_structure": "a calculated one from the Materials Project"}, "values": {"lowest_optical_vibration_at_Γ_in_cm⁻¹": null, "highest_vibration_at_Γ_without_the_longitudinal_shift_in_cm⁻¹": null}, "notes_on_the_results": {"notes": ["Our DFT code calculated the vibrations at Γ from displacements in r²SCAN0, for the relaxed crystal, in its magnetic order and averaged over that order's domains. The force constants come from a coarser k-mesh than usual, on which soft polar vibrations come out too soft.", "This tool's values are printed only as calculated, and are too unsure to count as results. It has a soft vibration that may be polar, which may need a finer k-mesh than is used for a cell of this size.", "Optical vibrations at Γ in cm⁻¹, each with the element that has the largest share of its kinetic energy: 8i (100% O), 58 (×2, 74% O), 65 (×2, 79% Rb), 109 (81% Rb), 138 (100% O), 149 (×2, 95% O), 155 (×2, 70% O), 163 (76% Mo), 243 (×2, 75% Fe), 272 (55% Fe), 311 (×2, 95% O), 354 (×2, 94% O), 363 (×2, 83% O), 379 (64% O), 379 (95% O), 383 (×2, 71% O), 800 (×2, 79% O), 830 (×2, 80% O), 917 (83% O), 1000 (81% O), 1024 (97% O), 1037 (100% O). In a polar crystal these are the transverse frequencies.", "The lowest frequency is too near zero to tell whether the crystal would distort, since for such a vibration a real one under 32 cm⁻¹ can't be told from an imaginary one.", "By site, the lowest vibration's kinetic energy is 100% O2.", "With an imaginary vibration, no element's frequency in step with its copies is given, nor the root mean square of all."]}, "run_times": {"this_calculation": ["Our DFT code, r²SCAN0 finite-difference Γ-point phonons with their ground state (24 atoms, 12 k-points, spin-polarised): 73 min on 32 vCPUs (AMD EPYC)."]}}